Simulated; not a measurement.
{"material": "amorphous Si₈₈C₁₂ at 2.352 g/cm³", "family": "covalent amorphous films", "design": {"base": "Si", "second": "C", "second_percent": 12, "third": null, "third_percent": 0, "fourth": null, "fourth_percent": 0, "packing": 99}, "nominal_atomic_percent": {"C": 12.0, "Si": 88.0}, "method": "One cell of this glass, which learned potentials quenched from the melt and DFT then relaxed. One cell's values scatter about the glass's. Springs hindered gas molecules from forming while it was hot, and where there is Si they also hinder any O from bonding to C or H. The density is an input. So fast a quench leaves far more dangling bonds than a real film has, and the composition may really crystallise or unmix. VASP then calculated the cells in r²SCAN+rVV10 at one k-point, without spin. A cell counts as relaxed if no force is over 0.15 eV/Å. A learned potential proposes how the ions follow a strain or a field, and directions in which it slides are pinned. That can leave one cell's modulus a fifth too high. The moduli are Voigt's averages, an upper bound. Neighbours are counted within 0.4 Å of the sum of their covalent radii but not across four-membered rings, and their means are over the atoms other than hydrogen. The mean bond length averages each kind of bond's median, and leaves out bonds to hydrogen. The formation energy is from the elements' crystals and molecules, whose runs had their own cutoff and k-meshes, with no correction. The electrons' responses are plain r²SCAN's. The spectrum is of independent electrons on a finer mesh, with the empty bands raised by HSE06's shift. The index is at 633 nm, from ε∞ in a finite field, with that spectrum's dispersion. A defect's absorption can pull a cell's index below √ε∞.", "check_against_measurements": {"summary": "Against measurements on deposited films, at their measured densities, this method's mean error, and its root-mean-square error in a change, were: Young's modulus 15% high and 31% (9 cases, and 4 with no value); index 31% high and 76% (10 cases, and 7 with no value); dielectric constant κ 4% low and 23% (13 cases, and 1 with no value). Over amorphous materials of all sorts, they were 1% high and 2% for 50 bond lengths, and 1% high and 13% for 53 coordination numbers. The index did no better than predicting no change. No formation energy or thermal conductivity was compared.", "properties": {"Young's modulus": {"bar": "missed, with an error in a change of 31%, against a bar of 22% and 143% for predicting no change", "least_change_taken_as_resolved": "37%"}, "dielectric constant κ": {"bar": "missed, with an error in a change of 23%, against a bar of 15% and 40% for predicting no change", "least_change_taken_as_resolved": "27%"}, "mean bond length": {"bar": "missed, with an error in a change of 2.7% among films, against a bar of 2% and 22% for predicting no change", "least_change_taken_as_resolved": "4%"}, "mean coordination number": {"bar": "missed, with an error in a change of 13% (15% among films), against a bar of 10% and 69% for predicting no change", "least_change_taken_as_resolved": "17%"}}, "failed": {"refractive index": "an error in a change of 76%, against a bar of 3.5% and 18% for predicting no change"}}, "atoms_in_the_cell": {"C": 12, "Si": 88}, "density_g_per_cm3": 2.352, "youngs_modulus_gpa": 123.35, "mean_coordination": 3.94, "mean_bond_length_angstrom": 2.265, "formation_energy_ev_per_atom": 0.312, "pressure_gpa": -1.245, "bulk_modulus_gpa": 82.111, "shear_modulus_gpa": 49.355, "hse06_gap_between_levels_at_gamma_ev": 0.119, "failures": ["It gave no response to a field. Its gap in r²SCAN is under 0.25 eV, which is too narrow for a finite field."], "structure_from_the_learned_potential": {"cubic_cell_side_angstrom": 12.269, "positions_angstrom": {"C": [[11.538, 11.449, 9.63], [2.956, 2.86, 12.254], [2.636, 2.819, 10.722], [10.504, 1.658, 4.995], [3.057, 11.038, 0.568], [9.302, 5.149, 10.316], [12.114, 4.478, 9.279], [9.072, 11.22, 7.61], [9.994, 0.796, 5.899], [11.944, 10.586, 6.662], [7.819, 0.48, 2.282], [0.122, 5.116, 7.878]], "Si": [[11.449, 8.18, 1.251], [3.331, 8.945, 10.019], [6.572, 3.195, 3.524], [2.591, 8.821, 5.144], [11.105, 5.689, 10.432], [5.751, 11.178, 6.188], [9.659, 10.236, 4.084], [2.713, 2.707, 4.282], [3.879, 9.463, 3.322], [6.133, 12.113, 2.474], [3.46, 4.687, 0.388], [9.537, 9.13, 0.275], [9.478, 12.05, 2.522], [10.399, 5.393, 3.931], [5.365, 7.435, 6.944], [7.858, 8.474, 1.689], [1.485, 1.94, 0.823], [9.706, 11.003, 9.355], [11.945, 6.022, 0.447], [10.043, 3.124, 0.969], [11.979, 1.016, 9.83], [8.436, 12.243, 10.931], [4.058, 9.523, 6.76], [6.402, 1.174, 6.901], [7.622, 2.035, 10.2], [2.049, 1.13, 10.083], [5.459, 1.241, 9.096], [5.939, 10.348, 3.994], [1.016, 3.913, 10.661], [0.759, 10.243, 5.28], [6.317, 5.378, 2.83], [4.006, 7.945, 1.541], [7.506, 10.216, 7.462], [9.013, 3.607, 9.151], [6.055, 7.976, 0.383], [4.873, 5.106, 6.178], [8.572, 4.133, 6.872], [11.807, 2.345, 11.806], [2.609, 10.456, 8.399], [1.852, 5.842, 7.727], [10.296, 11.209, 6.19], [10.349, 3.512, 5.39], [1.853, 7.188, 9.661], [4.505, 1.921, 0.632], [2.717, 11.286, 2.42], [7.983, 2.223, 1.875], [5.259, 8.004, 9.2], [4.046, 5.762, 2.393], [11.172, 2.866, 8.714], [8.752, 0.804, 7.281], [8.383, 6.638, 9.656], [1.793, 6.619, 5.463], [4.664, 1.809, 3.007], [2.207, 2.314, 6.607], [11.983, 11.129, 11.473], [8.877, 6.431, 7.356], [12.26, 3.517, 6.78], [5.299, 4.62, 11.223], [3.156, 0.511, 8.159], [8.285, 6.561, 3.383], [7.777, 8.837, 4.128], [1.77, 12.149, 12.049], [0.547, 11.337, 3.302], [0.747, 2.623, 2.894], [11.755, 7.0, 5.048], [6.561, 3.391, 5.876], [6.793, 9.692, 9.621], [6.264, 6.644, 10.706], [7.557, 8.117, 6.403], [8.711, 4.578, 11.991], [2.772, 9.252, 12.259], [1.753, 5.888, 11.659], [6.714, 2.969, 12.162], [4.181, 3.25, 9.688], [11.279, 6.675, 7.419], [11.568, 4.429, 2.153], [4.806, 11.846, 0.397], [11.917, 7.996, 9.481], [0.462, 8.97, 11.785], [7.587, 6.149, 1.055], [9.934, 11.434, 0.331], [6.111, 11.668, 10.671], [3.4, 4.088, 7.66], [11.536, 8.935, 3.576], [8.981, 8.874, 10.265], [11.37, 0.998, 3.446], [3.221, 5.044, 4.458], [0.188, 10.31, 8.378]]}}, "structure_relaxed_by_dft": {"cubic_cell_side_angstrom": 12.269, "positions_angstrom": {"C": [[11.548, 11.448, 9.614], [2.981, 2.877, 12.247], [2.658, 2.826, 10.705], [10.452, 1.671, 5.039], [3.112, 11.069, 0.559], [9.317, 5.182, 10.312], [12.115, 4.469, 9.284], [9.034, 11.231, 7.648], [9.938, 0.802, 5.944], [11.912, 10.547, 6.638], [7.859, 0.492, 2.311], [0.115, 5.108, 7.87]], "Si": [[11.485, 8.196, 1.327], [3.326, 8.971, 10.021], [6.577, 3.187, 3.529], [2.531, 8.794, 5.099], [11.132, 5.725, 10.432], [5.696, 11.163, 6.18], [9.664, 10.25, 4.097], [2.706, 2.692, 4.272], [3.857, 9.445, 3.318], [6.168, 12.1, 2.44], [3.476, 4.699, 0.347], [9.579, 9.138, 0.334], [9.522, 12.047, 2.538], [10.405, 5.335, 3.941], [5.328, 7.428, 6.908], [7.896, 8.418, 1.71], [1.508, 1.935, 0.813], [9.712, 10.995, 9.389], [11.963, 6.05, 0.445], [10.08, 3.119, 0.953], [11.98, 1.018, 9.811], [8.478, 12.247, 10.963], [4.001, 9.497, 6.717], [6.319, 1.174, 6.887], [7.717, 2.014, 10.137], [2.043, 1.123, 10.083], [5.412, 1.223, 9.061], [5.9, 10.352, 3.975], [1.051, 3.928, 10.635], [0.679, 10.191, 5.191], [6.26, 5.366, 2.89], [3.996, 7.931, 1.545], [7.466, 10.212, 7.448], [9.032, 3.648, 9.156], [6.073, 7.849, 0.458], [4.854, 5.105, 6.149], [8.532, 4.172, 6.893], [11.851, 2.351, 11.787], [2.573, 10.438, 8.379], [1.861, 5.844, 7.726], [10.274, 11.201, 6.223], [10.313, 3.516, 5.44], [1.864, 7.203, 9.635], [4.511, 1.935, 0.635], [2.802, 11.351, 2.43], [7.993, 2.236, 1.862], [5.233, 8.002, 9.182], [4.003, 5.75, 2.384], [11.179, 2.858, 8.713], [8.635, 0.797, 7.299], [8.395, 6.685, 9.678], [1.76, 6.593, 5.453], [4.659, 1.795, 3.001], [2.189, 2.294, 6.594], [12.009, 11.114, 11.462], [8.873, 6.463, 7.364], [0.003, 3.514, 6.761], [5.326, 4.62, 11.176], [3.101, 0.496, 8.124], [8.251, 6.482, 3.452], [7.762, 8.904, 4.097], [1.788, 12.145, 12.039], [0.745, 11.59, 3.401], [0.744, 2.643, 2.879], [11.703, 6.949, 5.093], [6.538, 3.391, 5.884], [6.787, 9.678, 9.62], [6.276, 6.666, 10.685], [7.531, 8.101, 6.367], [8.721, 4.538, 11.975], [2.796, 9.267, 0.003], [1.776, 5.916, 11.636], [6.72, 2.93, 12.096], [4.191, 3.25, 9.648], [11.264, 6.669, 7.431], [11.591, 4.437, 2.135], [4.849, 11.899, 0.347], [11.927, 7.997, 9.427], [0.497, 8.978, 11.849], [7.61, 6.052, 1.133], [9.975, 11.441, 0.349], [6.134, 11.695, 10.618], [3.381, 4.078, 7.634], [11.528, 8.881, 3.676], [8.979, 8.897, 10.311], [11.368, 1.048, 3.481], [3.187, 5.025, 4.446], [0.172, 10.285, 8.352]]}}, "run_times": ["melt and quenches on learned NEPs in LAMMPS, and an anneal on PET-MAD-S 1.6, 6 runs (100 atoms): 3,875 to 4,755 s each on 4 vCPUs (AMD EPYC).", "r²SCAN+rVV10 relaxation in VASP, 6 runs (100 atoms): 617 to 1,150 s each on 16 vCPUs (AMD EPYC).", "a step, with no result, 4 runs: 37 to 101 s each on 16 vCPUs (AMD EPYC, Intel Xeon).", "r²SCAN+rVV10 elastic constants in VASP, 6 runs (100 atoms): 1,090 to 6,138 s each on 16 vCPUs (AMD EPYC, Intel Xeon).", "HSE06 levels in VASP, 4 runs (100 atoms): 128 to 1,031 s each on 16 vCPUs (AMD EPYC).", "r²SCAN optical spectrum in VASP, 4 runs (100 atoms): 567 to 660 s each on 16 vCPUs (AMD EPYC)."]}